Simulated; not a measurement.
{"formula": "PtSeO3", "space_group": "C2/m", "property": "effective masses", "method": {"name": "r²SCAN+rVV10 without spin–orbit coupling or phonons, as the bare bands' conductivity masses, averaged over each edge's carriers at 300 K", "program": "The DFT code and BoltzTraP2 26.3.1"}, "notes": ["The layers lie in the ab plane.", "A carrier's mass is the harmonic mean over directions.", "The distance to the next band is the least at one k-point, among the states within 0.1 eV of the edge.", "Spin–orbit coupling on its heavy atoms can change the masses markedly.", "Coordinates of k are in the reciprocal axes of the conventional cell.", "The remaining notes are on the crystal's structure and ground state.", "With spin–orbit coupling a gap in r²SCAN+rVV10 is usually too narrow, so it needn't be nearer the real one than the gap without."], "caution": "Some of these results are doubtful; see the notes after them.", "values": {"electron_mass_mₑ": 1.2, "electron_masses_by_direction_mₑ": {"along b": 0.71, "at 7° from [10−1]": 1.0, "at 6° from [101]": 5.2}, "electron_mass_within_layers_mₑ": 0.88, "electron_density_of_states_mass_mₑ": 1.8, "effective_density_of_conduction_states_at_300_K_per_cm3": 5.8e+19, "conduction_bottom_at": "Γ", "distance_to_the_next_conduction_band_eV": 1.53, "hole_mass_mₑ": 1.3, "hole_masses_by_direction_mₑ": {"along a": 0.56, "along b": 2.6, "normal to the ab plane": 23}, "hole_mass_within_layers_mₑ": 0.92, "hole_density_of_states_mass_mₑ": 3.3, "effective_density_of_valence_states_at_300_K_per_cm3": 1.5e+20, "valence_top_at": "zone-boundary point k = (0, 0, 0.5)", "distance_to_the_next_valence_band_eV": 0.26}, "structure": {"cell": {"a": 6.775, "b": 6.977, "c": 6.96, "beta": 117.62}, "sites": [["Pt", "4e", 0.25, 0.25, 0], ["Se", "4i", 0.1756, 0, 0.3633], ["O", "4i", 0.1055, 0, 0.8616], ["O", "8j", 0.2234, 0.3054, 0.7057]], "relaxed_in": "r²SCAN+rVV10", "starting_structure": "a calculated one from the Alexandria database"}, "ground_state": {"method": "r²SCAN+rVV10", "program": "dft", "energy_above_hull_meV_per_atom": 95, "magnetic_order": "none"}, "notes_on_the_results": {"notes": ["The gap of these bands, 0.94 eV, is well under HSE06's with spin–orbit coupling, 2.00, so their edges may be other states than the real ones, or have other shapes.", "The remaining notes are on the crystal's structure and ground state.", "Another structure of this formula, one built by analogy with a form of PdSeO₃, in space group P2_1/m, lies 16 meV per atom below the crystal.", "In our tests on compounds of Rh, Ir, Pd, Pt or Au with oxygen or a halogen, so narrow a gap in r²SCAN+rVV10 was typically 45 to 65% narrower than HSE06's, which may itself be too wide."], "on_the_method": {"known_error": "These bands' gap is far from HSE06's, which our tests don't cover, and a light band's mass can then be off by a factor of two or more."}}, "run_times": {"this_property": ["r²SCAN+rVV10 single point with band energies, 5 runs (10 atoms, 192 k-points): from 9 s (bands at 106 k-points) to 10 s (bands at 320 k-points) on 16 vCPUs (AMD EPYC), summing to 46 s.", "BoltzTraP2, band interpolation and Boltzmann transport (10 atoms, 3 bands, 611 irreducible k-points): 6 s on 4 vCPUs (AMD EPYC).", "Together these used 13 vCPU-minutes."]}}